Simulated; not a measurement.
{"formula": "Ba2N2Te", "space_group": "C2/m", "property": "altermagnetism and spin splitting", "method": {"name": "r²SCAN+rVV10", "program": "dft", "known_error": "Its classing of a given order agreed with a second analysis for all 137 antiferromagnets in our tests, so it is as sure as the calculated order and structure."}, "notes": ["The values leave out spin–orbit coupling.", "The remaining notes are on the crystal's structure and ground state.", "r²SCAN+rVV10 can choose the wrong magnetic order, or give one to a crystal that really has none."], "caution": "The crystal's structure or ground state is in some doubt; see the notes after the results.", "values": {"is_altermagnet": false, "largest_spin_moment_within_a_sphere_μB": 0.23}, "structure": {"cell": {"a": 8.045, "b": 4.528, "c": 8.226, "beta": 112.98}, "sites": [["Ba", "4i", 0.2207, 0, 0.7149], ["N", "4i", 0.4464, 0, 0.537], ["Te", "2a", 0, 0, 0]], "relaxed_in": "r²SCAN+rVV10", "starting_structure": "a calculated one from the Alexandria database"}, "ground_state": {"method": "r²SCAN+rVV10", "program": "dft", "energy_above_hull_meV_per_atom": 60, "magnetic_order": "antiferromagnetic"}, "notes_on_the_results": {"notes": ["In the calculated order, spins are parallel out to 1.24 Å, and opposed in all of the N–N pairs at 3.74 Å and in none at 4.53 Å. The real crystal's pattern can be another.", "It isn't an altermagnet, since a translation takes one spin's atoms to the other's, which makes the two spins' bands the same at every k-point. None of the orders that were searched is one.", "The remaining notes are on the crystal's structure and ground state.", "In r²SCAN+rVV10, a gap as narrow as this crystal's is often half the real one, or less."]}}